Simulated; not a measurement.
{"formula": "CoSe", "space_group": "P4/nmm", "property": "phonon-limited electrical resistivity", "method": {"name": "An attempt at harmonic phonons and their coupling to the electrons by linear response in r²SCAN, without spin–orbit coupling, and then at the Boltzmann equation, whose result our own script scales to the converged plasma energy", "program": "dft", "known_error": "In our tests it gave 0.35 to 1.6 times the measured resistivities of 37 compounds, and typically 0.85 times."}, "notes": ["Spin fluctuations are left out, and if they are strong here they would add to the resistivity.", "The second relaxation and the linear response have no dispersion forces.", "The remaining notes are on the crystal's structure and ground state.", "Without a U, r²SCAN+rVV10 can turn an insulating sulfide or selenide with moments into a metal, as r²SCAN did GaV₄S₈ in our tests, though most such metals had no gap in HSE06 either.", "r²SCAN+rVV10 can give a metal moments that are too large, or that the real one lacks, and can choose the wrong order.", "r²SCAN puts the magnetic metals Cr, Fe and Co too low in energy beside many of their compounds, so this crystal's energy above the hull may be too high."], "caution": "Some of these results are doubtful; see the notes after them.", "values": {"resistivity_300K_microohm_cm": null}, "structure": {"origin_choice": 2, "cell": {"a": 3.672, "c": 5.452}, "sites": [["Co", "2a", 0.75, 0.25, 0], ["Se", "2c", 0.25, 0.25, 0.2668]], "relaxed_in": "r²SCAN+rVV10", "starting_structure": "a calculated one from the Open Quantum Materials Database"}, "ground_state": {"method": "r²SCAN+rVV10", "program": "dft", "energy_above_hull_meV_per_atom": 106, "magnetic_order": "antiferromagnetic"}, "notes_on_the_results": {"notes": ["No value is given. The ground state has moments, which a run in PBEsol didn't keep, and this calculation is of the crystal without them.", "The run's numbers follow all the same. They may be far off.", "The DFT code relaxed the crystal again in r²SCAN, where its volume is 1.6% smaller and its cell's proportions change by 6%. Linear response gave its harmonic phonons and their coupling to the electrons, on a mesh that stands for a supercell 11 Å wide. The electrons' smearing of 0.4 eV, with which the phonons were calculated, can hide a weak charge-density wave. For the sums over the Fermi surface, the phonons and their coupling were interpolated onto a much denser mesh.", "By the Boltzmann equation, phonons give a perfect crystal 107 μΩ cm at 300 K, as the inverse of its mean conductivity. It is 84.1 in the plane of a and b, and 231 along c.", "Carriers, in r²SCAN: a plasma energy of 3.51 eV, 1.21 states per eV per atom at the Fermi level, and a root mean square speed of 0.26 × 10⁶ m/s. The plasma energy is a root mean square over directions. It is 3.91 in the plane of a and b, and 2.53 along c. The density of states is averaged over much less than 0.1 eV, and a mean over that range differs from it.", "Scattering: λ = 1.29, and λ_tr = 1.18 with each collision counted by how much it turns the current. Half of λ_tr comes from phonons under 13.7 meV. The lifetime, by Drude's formula, is 3.72 fs.", "In μΩ cm, the resistivity is 1207 λ_tr over the square of the plasma energy in eV, times 0.97 for how fully 300 K excites the phonons, and times 0.95 for the rest: the current favours the states that scatter least, and the bands change within kT of the Fermi level. With only the temperature and the phonons' excitation changed, as in Ziman's formula, it rises by 0.352% per K at 300 K, and falls to 20.1 μΩ cm at 77 K, where that formula errs high. Half of the resistivity at 77 K comes from phonons under 9.9 meV.", "The mean free path, weighted by the current, is 1.36 nm. That is so short that a real crystal's resistivity would begin to saturate, below this value. A square wire 8 nm wide along a, the best of three directions at right angles, would have 93.2 μΩ cm, if its walls scatter every electron diffusely. Wires in other directions may differ: in our two tests on cubic metals, they gave up to 7% more in NiAl, and about twice as much in ReO₃.", "By Drude's formula, the resistivity is scaled from the plasma energy on the Fermi surface's mesh to the converged one. The mean free path isn't scaled, and its change with the mesh isn't given. With an eighth of the points on the mesh for the Fermi surface, the resistivity comes out within 1%, and the wire's differs by 1%. The full mesh's density of states is within 3% of the converged one. The phonons' own mesh wasn't refined. At q = (0, 0, 0.5), q = (0.5, 0, 0), q = (0.5, 0, 0.5) and q = (0.5, 0.5, 0) in the reciprocal axes of the cell that is given, where a distortion would double the primitive cell, the phonons are merely interpolated, so an instability there could be missed.", "The remaining notes are on the crystal's structure and ground state.", "Another structure of this formula, one built by analogy with a form of MnSe, in space group F-43m, lies 73 meV per atom below the crystal.", "Another structure of this formula, one from the Materials Project in space group P6_3/mmc, lies 39 meV per atom below the crystal."]}, "run_times": {"this_property": ["r²SCAN single point (4 atoms, 108 k-points): 4 s on 4 vCPUs (Intel Xeon).", "r²SCAN relaxation (4 atoms, 490 k-points, 7 steps): 12 s on 4 vCPUs (Intel Xeon).", "r²SCAN relaxation (4 atoms, 2,704 k-points, 5 steps): 9 s on 16 vCPUs (AMD EPYC).", "r²SCAN DFPT electron–phonon coupling with its ground state, Boltzmann resistivity and Eliashberg equations (4 atoms, 486 k-points, 18-point q-mesh, 9,216-point fine k- and q-mesh): 18 min on 16 vCPUs (AMD EPYC).", "Together these used 4.9 vCPU-hours."]}}